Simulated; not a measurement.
{"step": "Si–H → H in one of that atom's back bonds", "site": "a dangling bond on Si, backed by three Si", "place": "1.0 Å into the Si from interface 2, Si(001) under Si₂N₂O", "stack": "Si₂N₂O on Si(001)", "series": ["H that leaves one passivated site, to end in a back bond (at H120, a dangling bond on Si, backed by three Si) in a stack of Si₂N₂O on Si(001), by the charge", "the step X–H → H in one of that atom's back bonds (X is the site's own atom), at the dangling bonds in a stack of Si₂N₂O on Si(001)"], "model": "The clean cell has 244 atoms and is 11.5 × 11.5 Å in the plane. It repeats 18 Å of Si and 10 Å of amorphous Si₂N₂O, with no vacuum. In the plane the Si has r²SCAN's lattice constant (a = 5.444 Å). The film is one small, fully bonded network of about 2.9 g/cm³, which stands in for the glass. The channel's atoms with one, two and three bonds to O or N number 2, 6 and 1 at interface 1, and 2, 6 and 1 at interface 2. The cell is one of 48 networks that were annealed by switching bonds under a model of springs, with eight H atoms on chosen sorts of site. The learned potential PET-MAD relaxed the lowest, and r²SCAN chose among eight for a low energy, a clean gap, a small field in the channel and a usual density. The first choice broke bonds as it aged, and this is a later one. The cell was aged until 47 anneals and pushes with PET-MAD proposed nothing that r²SCAN put 0.01 eV lower. r²SCAN then relaxed its atoms and its period. A real interface has many local structures, and this is only one.", "method": "Plane-wave PAW DFT in our DFT code, with waves that fade out about a cutoff of 510 eV and end at 561, the one k-point (¼, ¼, ¼) and 0.01 eV of Gaussian smearing. A model of springs sketched routes for this step, with its possible partners and the sides from which they meet. PET-MAD and another learned potential followed those, and proposed 4 routes. The meta-GGA r²SCAN took a single point at each one's top, and relaxed the ends of each, with all atoms free in a fixed lattice. It ran a climbing-image nudged elastic band of five inner images on 1 of them. The screened hybrid HSE06 then relaxed that route's ends and band again. The values in the double range-separated hybrid HISS are single points on HSE06's structures. The values in the GGA RPBE are single points on r²SCAN's structures. The periodic images of each stage's fitted dipole are removed by this study's own model of layered dielectrics. Every functional's start, top and end were solved with a search for lower electronic states. This is one step at one site of one model, and another mechanism can be lower. The energies have no vibrations, tunnelling or temperature.", "known_errors": "Against 10 measured activation energies of H₂'s reaction with dangling bonds and of the H's loss, with zero-point terms, HSE06 was 0.35 eV off on average (16% of their size). That missed our marks, but beat predicting no change between like cases. The others' mean misses were: HISS 0.36 eV (17%), r²SCAN 0.39 eV (18%). At the Si and Ge of a channel, its barriers counted from H₂ in the gas were on average 0.33 eV too low (21%), and its energies to free an H atom 0.48 eV too high (18%). Some of the measured barriers count from H₂ dissolved in the oxide, which could move that first error by 0.1 eV (6%) either way. Those are all in Si, SiGe, SiC or SiO₂, and no other material's, passivant's or step's energy was checked. In 162 cases drawn at random, a wider search from another seed found a top over 0.1 eV lower in r²SCAN for 11, by up to 1.05 eV (65% of its barrier). In 124 cases, VASP's r²SCAN barrier on the same structures differed by 0.01 eV on average (0.9%).", "conventions": "The reaction energy is the end's less the start's. Each is this route's own local minimum, with the reactants or the products side by side, and their lowest form can lie well under it. Atoms keep their numbers in the clean stack, but for added ones and the site's own H, which follow those, and z runs across the layers. Each near atom is given in one periodic image, so a bond may cross the cell's edge. An IAO charge is an atom's charge in our DFT code's intrinsic atomic orbitals.", "bonds_in_HSE06": {"broken": ["Si2–Si8"], "formed": ["Si2–H245"]}, "barrier_eV": {"HSE06": 1.68, "HISS": 1.84, "r²SCAN": 1.63, "RPBE": 1.54}, "reverse_barrier_eV": {"HSE06": 0.26, "HISS": 0.33, "r²SCAN": 0.23, "RPBE": 0.21}, "reaction_energy_eV": {"HSE06": 1.42, "HISS": 1.51, "r²SCAN": 1.39, "RPBE": 1.34}, "agreement_of_the_functionals": {"spread_of_the_barrier": "0.30 eV, or 18% of HSE06's barrier", "all_give_the_reaction_energy_one_sign": true}, "paths": {"HSE06": {"distance_along_it_angstrom": [0.0, 0.4, 0.8, 1.29, 1.68, 2.13, 2.59], "uncorrected_energy_eV": [0.0, 0.09, 0.42, 1.33, 1.68, 1.51, 1.42], "lengths_angstrom": {"Si2–Si8": [2.44, 2.41, 2.44, 2.72, 2.97, 3.2, 3.31], "Si2–H245": [3.13, 2.89, 2.52, 2.13, 1.86, 1.63, 1.57]}}, "r²SCAN": {"distance_along_it_angstrom": [0.0, 0.44, 0.87, 1.27, 1.67, 2.1, 2.57], "uncorrected_energy_eV": [0.0, 0.11, 0.53, 1.29, 1.63, 1.48, 1.39], "lengths_angstrom": {"Si2–Si8": [2.44, 2.41, 2.48, 2.74, 2.99, 3.19, 3.3], "Si2–H245": [3.14, 2.87, 2.46, 2.15, 1.88, 1.65, 1.58]}}}, "hydrogen's_vibrations_in_r²SCAN": {"moving_atoms_with_all_others_held": ["H245"], "harmonic_modes_per_cm": {"start": [580, 681, 2247], "top": ["479i", 603, 1901], "end": [536, 608, 1808]}, "zero_point_energy_to_add_eV": {"barrier": {"H": -0.062, "D": -0.044}, "reverse_barrier": {"H": -0.028, "D": -0.02}, "reaction_energy": {"H": -0.034, "D": -0.024}}}, "rates": {"about": "Estimates as (kT/h) exp(−barrier/kT), with any zero-point term above, and with no entropy or tunnelling. They are for atoms that already lie as at that end, so the supply of a reactant isn't in them. A barrier under 0.15 eV has none, nor has a path with no top between its ends, or an end that is held or that lies over a dip. The isotope ratio is from the harmonic partition functions of the modes above. An error of 0.1 eV is a factor of 18 at 125 °C, and of 6 at 400 °C.", "forward at 125 °C": {"log10_per_second": {"HSE06": -7.6, "HISS": -9.6, "r²SCAN": -6.9, "RPBE": -5.8}, "spread_in_decades": 3.8, "rate_over_that_with_D_for_every_moving_H": 1.9}, "forward at 400 °C": {"log10_per_second": {"HSE06": 1.0, "HISS": -0.2, "r²SCAN": 1.4, "RPBE": 2.1}, "spread_in_decades": 2.3, "rate_over_that_with_D_for_every_moving_H": 1.6}, "reverse at 125 °C": {"log10_per_second": {"HSE06": 10.0, "HISS": 9.1, "r²SCAN": 10.4, "RPBE": 10.6}, "spread_in_decades": 1.5, "rate_over_that_with_D_for_every_moving_H": 1.5}, "reverse at 400 °C": {"log10_per_second": {"HSE06": 11.4, "HISS": 10.9, "r²SCAN": 11.6, "RPBE": 11.8}, "spread_in_decades": 0.9, "rate_over_that_with_D_for_every_moving_H": 1.4}}, "electrons_in_HSE06": {"gap of Si, eV": 1.13, "start": {"iao_charges": {"H245": -0.09, "Si8": 0.11, "Si2": 0.45}}, "top": {"iao_charges": {"H245": -0.05, "Si8": -0.02, "Si2": 0.52}, "localised orbitals over the valence edge of Si": [{"eV": -0.09, "spin": "both", "filling": 1.0, "largest_shares": {"Si8": 0.25, "Si2": 0.09, "H245": 0.08, "Si16": 0.04}}]}, "end": {"iao_charges": {"H245": -0.14, "Si8": 0.01, "Si2": 0.65}, "localised orbitals over the valence edge of Si": [{"eV": -0.28, "spin": "both", "filling": 1.0, "largest_shares": {"Si8": 0.17, "Si16": 0.04, "Si17": 0.03, "H245": 0.03}}]}}, "ends_in_HSE06": {"start": [{"atom": "H245", "bonds_angstrom": {"Si8": 1.474}}, {"atom": "Si8", "bonds_angstrom": {"H245": 1.474, "Si16": 2.363, "Si17": 2.378, "Si2": 2.437}, "bond_angles_degrees": [103.7, 107.4, 109.9, 110.4, 111.2, 114.2]}, {"atom": "Si2", "bonds_angstrom": {"N144": 1.75, "Si11": 2.371, "Si10": 2.396, "Si8": 2.437}, "bond_angles_degrees": [100.7, 103.0, 107.4, 108.8, 115.3, 120.2]}], "end": [{"atom": "H245", "bonds_angstrom": {"Si2": 1.572, "Si8": 1.743}, "bond_angles_degrees": [174.5]}, {"atom": "Si8", "bonds_angstrom": {"H245": 1.743, "Si16": 2.376, "Si17": 2.39}, "bond_angles_degrees": [93.2, 95.7, 103.7]}, {"atom": "Si2", "bonds_angstrom": {"H245": 1.572, "N144": 1.719, "Si11": 2.356, "Si10": 2.379}, "bond_angles_degrees": [99.9, 100.3, 102.5, 111.1, 113.2, 125.0]}]}, "near_atoms_in_HSE06_angstrom": {"start": {"H245": [-1.24, 0.12, -0.47], "Si8": [-0.83, -0.01, 0.94], "Si2": [1.6, -0.06, 0.84], "N144": [2.28, -0.39, -0.74], "Si192": [1.81, -1.08, -2.26], "O242": [-0.84, 2.44, -1.85], "O244": [-2.35, -1.37, -1.88], "Si16": [-1.55, 1.86, 2.19], "Si17": [-1.69, -1.95, 2.02], "N160": [1.17, 0.15, -3.29], "Si10": [2.13, 1.99, 1.97], "N152": [0.99, -2.54, -2.27], "Si11": [2.16, -1.84, 2.3], "Si208": [-3.55, -0.33, -1.53], "O226": [-3.16, 1.15, -2.02], "O240": [-3.97, -0.33, 0.03], "Si181": [-2.04, 1.99, -2.85], "Si19": [0.33, 1.93, 3.55], "Si20": [0.17, -2.04, 3.53], "Si198": [3.84, -0.1, -1.48], "Si9": [-1.61, 3.83, 0.91], "Si205": [-2.05, -2.11, -3.3], "Si1": [2.32, -3.8, 1.07], "O225": [5.0, -0.03, -0.4]}, "top, those over 0.1 Å from the start": {"H245": [0.0, 0.0, 0.0], "Si8": [-1.31, 0.01, 0.82]}, "end, those over 0.1 Å from the start": {"H245": [0.28, -0.08, 0.72], "Si8": [-1.46, 0.03, 0.66], "Si2": [1.85, -0.05, 0.85]}}, "other_routes_in_r²SCAN": ["Its end relaxed to the start's bonds, or most of the way.", "Its end relaxed to the start's bonds, or most of the way."], "run_times": ["r²SCAN relaxation in our DFT code (244 atoms): 43 s on 16 vCPUs (AMD EPYC).", "r²SCAN single point with a search for lower states in our DFT code, 4 runs (244 atoms): 87 to 355 s each on 16 vCPUs (AMD EPYC, Intel Xeon).", "sketches of the reaction's routes from a model of springs: 4 s on 2 vCPUs (AMD EPYC).", "searches for saddles and their ends with a learned potential, and not DFT (244 atoms): 7 s on one shared H100.", "r²SCAN single point in our DFT code, 4 runs (244 atoms): 70 to 76 s each on 16 vCPUs (AMD EPYC 9755, Intel Xeon).", "r²SCAN relaxation of a reaction's end in our DFT code, 7 runs (244 atoms): 57 to 214 s each on 16 vCPUs (AMD EPYC, Intel Xeon, Intel Xeon Platinum 8488C).", "search of the reaction's routes with the learned potential PET-MAD (244 atoms): 830 s on 16 vCPUs (AMD EPYC).", "r²SCAN elastic band in our DFT code (244 atoms): 866 s on 16 vCPUs (Intel Xeon).", "HSE06 relaxation in our DFT code (244 atoms): 251 s on 16 vCPUs (AMD EPYC).", "HSE06 single point with a search for lower states in our DFT code (244 atoms): 364 s on 32 vCPUs (AMD EPYC).", "HSE06 relaxation of a reaction's end in our DFT code, 2 runs (244 atoms): 13 to 16 s each on one H100.", "HSE06 elastic band in our DFT code (244 atoms): 73 s on one H100.", "HSE06 single point with a search for lower states in our DFT code, 3 runs (244 atoms): 29 to 35 s each on one H100.", "HISS single point with a search for lower states in our DFT code, 3 runs (244 atoms): 44 to 49 s each on one H100.", "HISS single point with a search for lower states in our DFT code (244 atoms): 365 s on 32 vCPUs (AMD EPYC).", "RPBE single point with a search for lower states in our DFT code, 4 runs (244 atoms): 56 to 153 s each on 16 vCPUs (AMD EPYC, Intel Xeon).", "r²SCAN displacements of hydrogen in our DFT code, 3 runs (244 atoms): 134 to 246 s each on 16 vCPUs (AMD EPYC, Intel Xeon)."]}